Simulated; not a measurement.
{"title": "On MgF₂(110), one Mg atom takes 2 N₂H₄", "sort": "ligand addition", "process": "A model of a step in thermal atomic layer etching. Materials and reagents are varied systematically, so this pair needn't be a known or workable etch.", "surface": "MgF₂(110). The reacting atom is one of the top Mg atoms, chosen for its low coordination. It starts with 5 F as neighbours, of which no F is terminal.", "notation": "Each energy is that of its equation's right side less the left, so it's negative where energy is released. What isn't in square brackets is a gas.", "series": [{"series": "On fluorides and fluorinated surfaces, a metal atom takes 2 N₂H₄", "what_changes": "the surface", "here": "MgF₂(110)"}, {"series": "On MgF₂(110), one Mg atom takes 2 of a neutral base", "what_changes": "the ligand", "here": "N₂H₄"}, {"series": "On MgF₂(110), one Mg atom takes one N₂H₄ after another", "what_changes": "their number", "here": 2}], "method": {"slab": "The slab was cut from the crystal, at r²SCAN+rVV10's lattice, as a stoichiometric and nonpolar one whose ending the learned potential PET-MAD chose. Both its sides were relaxed in r²SCAN+rVV10 before its lowest atoms were held. For this record DFT relaxed all but the 40 held atoms of the slab's 144 (Mg₄₈F₉₆), in a periodic cell of 13.02 by 13.78 Å at 62° (1.58 nm²) that is 30 Å high.", "dft": "Plane-wave PAW DFT in our DFT code, with a cutoff of 570 eV (around which the plane waves fade out), the Γ point alone, Gaussian smearing of 0.02 eV and a dipole correction. Each gas is one molecule in a box, at the same cutoff. Structures were converged on r²SCAN+rVV10's own forces, to 0.03 eV/Å unless a doubt says otherwise, by our optimiser, in which a learned potential only chooses the next point. Each energy is then a single point with a search for lower electronic states, magnetic ones included. The values in HSE06-D3(BJ), rev-vdW-DF2, RPBE and ωB97M-V are such single points on r²SCAN+rVV10's structures, and not those methods' own minima or saddles. RPBE has no dispersion term, so can put a state that dispersion binds, as it does a large adsorbed molecule, far too high.", "search": "Each changed surface was searched with the potential PET-MAD-S 1.6, learned from r²SCAN without spin, with D3(BJ) added, in 192 to 528 relaxations from random starts, short hot dynamics, ligands placed anew and hops of anions. Only forms in which every ligand is whole and bonded to the reacting atom, and no other metal atom has moved by over 1.6 Å, were counted. Those counts include a deeper search, from new starts and with more moves of anions, for the surface without its Mg atom and 2 F. The vacancy was also searched without the limit on moves. Molecules' shapes and spins were searched with the learned potential OrbMol-v2. DFT relaxed the lowest one or few of each, and its own lowest is given. A lower form may exist.", "crystal": "The bulk crystal is MgF₂ in the space group P4_2/mnm, relaxed in r²SCAN+rVV10, with a 5×5×7 mesh of k-points."}, "known_errors": ["This sort of step hasn't been checked against measurements on surfaces.", "A search with twice the effort and another seed led DFT to a form of one of the changed surfaces over 0.1 eV lower in 11 of 46 repeated cases (by up to 1.33 eV). Those repeats were made without any deeper search. On halides, slabs with 1.5 to 2.1 times the atoms changed 12 cases' energies by 0.076 eV on average (2.1% of their mean size), and by at most 0.22. VASP, on the same structures and where it found the same total moments, changed 26 cases' energies by 0.035 eV on average (1.3% of their mean size), and by at most 0.18. A finer k-mesh changed 24 cases' energies by 0.007 eV on average (0.2% of their mean size), and by at most 0.08.", "With two or more ligands on the atom, one search alone can miss a far lower form. ", "Molecules and crystals passed our check of the changes between like cases, against measured or tabulated enthalpies, which include the vibrations that these energies lack. r²SCAN+rVV10's mean errors, with their shares of the enthalpies' mean size, were 0.17 eV (5%) for 19 sublimations of halides, 0.10 eV (9%) for 13 gaseous dimers and adducts, 0.31 eV (33%) for 9 gas reactions that each exchange two to four F for Cl (half of it from InF₃ alone) and 0.33 eV (35%) for 4 reactions that form gaseous acetylacetonates. In the first two groups its values mostly lie above the enthalpies. On r²SCAN+rVV10's structures the four shares were 4, 8, 50 and 52% in HSE06-D3(BJ); 11, 10, 39 and 46% in rev-vdW-DF2; 43, 42, 41 and 53% in RPBE; 4, 5, 35 and 24% in ωB97M-V.", "Energies are electronic ones, extrapolated to no smearing, with no zero-point, thermal or entropy terms and no spin–orbit coupling. They hold for this slab and coverage, and the slab's size wasn't varied for this case.", "These are differences between minima. No barrier was calculated, nor any decomposition of the ligands, and each gas is the one written molecule, though some would condense or form larger ones."], "values": [{"quantity": "energy for the atom to leave as its plain halide", "definition": "[the starting surface] → [the surface without its Mg atom and 2 F] + MgF₂", "eV": {"r²SCAN+rVV10": 6.21, "HSE06-D3(BJ)": 5.95, "rev-vdW-DF2": 5.42, "RPBE": 4.37, "ωB97M-V": 5.95}, "agreement": "The 4 methods with dispersion agree on the sign, and span 0.79 eV, or 13% of r²SCAN+rVV10's value. RPBE, without dispersion, has the same sign as r²SCAN+rVV10."}, {"quantity": "energy of the whole removal from this site", "definition": "[the starting surface] + 2 N₂H₄ → [the surface without its Mg atom and 2 F] + MgF₂(N₂H₄)₂", "eV": {"r²SCAN+rVV10": 3.49, "HSE06-D3(BJ)": 3.38, "rev-vdW-DF2": 2.98, "RPBE": 2.43, "ωB97M-V": 3.38}, "agreement": "The 4 methods with dispersion agree on the sign, and span 0.51 eV, or 15% of r²SCAN+rVV10's value. RPBE, without dispersion, has the same sign as r²SCAN+rVV10."}, {"quantity": "energy of the vacancy's healing", "definition": "[the surface without its Mg atom and 2 F] → [the surface without its Mg atom and 2 F, with its other metal atoms free to change sites]", "eV": {"HSE06-D3(BJ)": -0.99, "rev-vdW-DF2": -1.0, "RPBE": -0.99, "ωB97M-V": -1.03}}, {"quantity": "energy of the whole removal from the bulk crystal", "definition": "[one Mg atom's share of the bulk crystal] + 2 N₂H₄ → MgF₂(N₂H₄)₂", "eV": {"r²SCAN+rVV10": 1.66, "HSE06-D3(BJ)": 1.67, "rev-vdW-DF2": 1.37, "RPBE": 1.1, "ωB97M-V": 1.61}, "agreement": "The 4 methods with dispersion agree on the sign, and span 0.30 eV, or 18% of r²SCAN+rVV10's value. RPBE, without dispersion, has the same sign as r²SCAN+rVV10."}], "notes": ["In 144 relaxations, from the site as it was prepared, the potential found no minimum for the Mg atom with 2 N₂H₄ on it, or for a state on the way to it. Most often a ligand was no longer bonded to the reacting atom. So the values that need it aren't given.", "The energies of leaving and removal are to the vacancy at the atom's own site. Adding the energy of healing gives them once its neighbours have moved."], "states": {"about": "All of these are r²SCAN+rVV10's, unless a key names another method. An atom's number is its place in the cell, and a bonded neighbour is any atom within about 1.3 times the sum of the covalent radii. A slab's gap and edges are those of the whole thin slab at its k-points, surface states and underside included, so they aren't the material's own. Where a molecule has no bound empty level, its LUMO is a state of its box. The dipole is the whole cell's, and is positive where its positive end is on top. Numbers differ from state to state. Positions are those of the reacting atom, its ligands and their bonded neighbours, or of the atoms around a vacancy, with the vacuum along +z.", "each": [{"state": "the starting surface", "formula": "Mg₄₈F₉₆", "bonded_neighbours_Å": {"Mg47": "F111 1.91, F96 1.96, F128 1.96, F121 1.96, F118 1.96"}, "bonds_that_tie_it_to_the_surface_Å": {"Mg47": [1.91, 1.96, 1.96, 1.96, 1.96]}, "bader_charges_e": {"Mg47": 1.8}, "gap_eV": {"r²SCAN+rVV10": 6.8, "HSE06-D3(BJ)": 8.13}, "band_edges_from_the_vacuum_eV": {"r²SCAN+rVV10": {"highest_filled": -9.19, "lowest_empty": -2.39}, "HSE06-D3(BJ)": {"highest_filled": -10.33, "lowest_empty": -2.2}}, "dipole_e_Å": 0.01, "positions_Å": "Mg47 3.25 3.04 13.72; F96 2.03 4.55 13.90; F111 3.25 3.04 11.81; F118 4.48 1.52 13.90; F121 4.49 4.55 13.90; F128 2.03 1.52 13.91"}, {"state": "the surface with 1 N₂H₄ on its Mg atom", "formula": "Mg₄₈N₂H₄F₉₆", "bonded_neighbours_Å": {"Mg47": "F111 1.96, F128 1.97, F96 1.99, F118 2.00, F121 2.00, N145 2.23"}, "bonds_that_tie_it_to_the_surface_Å": {"Mg47": [1.96, 1.97, 1.99, 2.0, 2.0]}, "ligands'_bonds_to_metal_atoms_Å": ["N₂H₄: N145–Mg47 2.23, N146–Mg46 2.23"], "rise_from_its_starting_place_Å": 0.06, "bader_charges_e": {"Mg47": 1.79, "N145": -0.8, "sum over the ligands": 0.05}, "gap_eV": {"r²SCAN+rVV10": 6.54, "HSE06-D3(BJ)": 7.55}, "dipole_e_Å": 0.77}, {"state": "N₂H₄", "formula": "N₂H₄", "other_starts_relaxed_by_dft_lie_higher_by_eV": [0.12], "bader_charges_e": {"N1": -0.69}}, {"state": "the surface without its Mg atom and 2 F", "formula": "Mg₄₇F₉₄", "other_starts_relaxed_by_dft_lie_higher_by_eV": [0.09, 0.3], "bonded_neighbours_Å": {"F109": "Mg31 1.88, Mg29 1.89", "F94": "Mg47 1.87, Mg22 1.88", "F116": "Mg46 1.85, Mg34 1.88", "F125": "Mg20 1.86, Mg46 1.88", "Mg47": "F94 1.87, F131 1.89, F112 1.94, F97 2.03, F121 2.07", "Mg36": "F130 1.87, F131 1.88, F117 1.92, F119 2.04, F118 2.06", "Mg22": "F94 1.88, F127 1.89, F96 1.94, F126 1.98, F95 2.09", "Mg20": "F125 1.86, F133 1.90, F124 1.94, F126 1.99, F93 2.02"}, "gap_eV": {"r²SCAN+rVV10": 6.23, "HSE06-D3(BJ)": 7.53}, "dipole_e_Å": 0.28, "positions_Å": "Mg20 -0.02 1.34 13.72; Mg22 0.05 4.73 13.71; Mg36 6.48 4.38 13.76; Mg47 3.29 5.99 13.79; F94 1.91 4.73 13.98; F109 3.29 3.06 11.81; F116 4.62 1.34 13.96; F125 1.82 1.34 13.99"}, {"state": "MgF₂(N₂H₄)₂", "formula": "MgN₄H₈F₂", "other_starts_relaxed_by_dft_lie_higher_by_eV": [0.08], "bonded_neighbours_Å": {"Mg1": "F3 1.80, F2 1.80, N10 2.16, N4 2.16"}, "bader_charges_e": {"Mg1": 1.75, "F2": -0.89, "F3": -0.9, "N4": -0.81, "N10": -0.81}, "homo_lumo_gap_eV": {"r²SCAN+rVV10": 6.15, "HSE06-D3(BJ)": 6.73}, "positions_Å": "Mg1 7.63 8.00 9.73; F2 6.27 8.99 10.38; F3 8.48 6.41 9.80; N4 9.04 9.63 9.76; N5 8.22 10.70 9.25; H6 9.48 9.86 10.65; H7 9.78 9.44 9.09; H8 7.32 10.60 9.72; H9 8.62 11.60 9.49; N10 7.68 8.10 7.57; N11 9.03 7.66 7.32; H12 7.61 9.07 7.29; H13 7.00 7.56 7.05; H14 9.17 6.86 7.95; H15 9.13 7.35 6.36"}, {"state": "MgF₂", "formula": "MgF₂", "bonded_neighbours_Å": {"Mg1": "F3 1.74, F2 1.74"}, "bader_charges_e": {"Mg1": 1.78, "F3": -0.89}}, {"state": "the surface without its Mg atom and 2 F, with its other metal atoms free to change sites", "formula": "Mg₄₇F₉₄", "bonded_neighbours_Å": {"Mg22": "F95 1.91, F110 1.92, F120 1.97, F117 1.98, F127 1.99", "F110": "Mg22 1.92, Mg29 1.98, Mg31 1.99", "F117": "Mg46 1.95, Mg22 1.98, Mg34 2.05", "F95": "Mg22 1.91, Mg47 1.91", "F127": "Mg46 1.99, Mg22 1.99, Mg20 2.01", "F120": "Mg22 1.97, Mg47 1.97, Mg36 1.98", "Mg20": "F94 1.87, F133 1.90, F126 1.96, F93 2.01, F127 2.01", "Mg24": "F97 1.87, F128 1.90, F100 1.96, F99 2.01, F98 2.01"}, "gap_eV": {"r²SCAN+rVV10": 6.66, "HSE06-D3(BJ)": 7.96}, "dipole_e_Å": 0.46}]}, "run_times": ["r²SCAN+rVV10 relaxation in our DFT code, with the learned potential PET-MAD choosing the steps, 6 runs (141 to 150 atoms): 34 to 82 s each on 16 vCPUs (AMD EPYC, Intel Xeon).", "r²SCAN+rVV10 single point in our DFT code, with a search for lower electronic states, 6 runs (141 to 150 atoms): 56 to 108 s each on 16 vCPUs (AMD EPYC).", "search for low forms with the learned potential PET-MAD and D3(BJ), 6 runs (141 to 150 atoms): 1,088 to 3,923 s each on 16 vCPUs (AMD EPYC, Intel Xeon).", "search for low forms with the learned potential PET-MAD and D3(BJ) (144 atoms): 3,133 s on 32 vCPUs (AMD EPYC).", "rev-vdW-DF2 single point in our DFT code, with a search for lower electronic states, 4 runs (141 to 150 atoms): 37 to 162 s each on 16 vCPUs (AMD EPYC, Intel Xeon).", "RPBE single point in our DFT code, with a search for lower electronic states, 4 runs (141 to 150 atoms): 31 to 69 s each on 16 vCPUs (AMD EPYC, Intel Xeon).", "HSE06-D3(BJ) single point in our DFT code, with a search for lower electronic states (144 atoms): 17 s on one H100.", "ωB97M-V single point in our DFT code, with a search for lower electronic states, 3 runs (141 to 144 atoms): 32 to 34 s each on one H200.", "HSE06-D3(BJ) single point in our DFT code, with a search for lower electronic states (150 atoms): 687 s on 16 vCPUs (Intel Xeon 6975P-C).", "ωB97M-V single point in our DFT code, with a search for lower electronic states (150 atoms): 2,011 s on 16 vCPUs (AMD EPYC 9755).", "search for a molecule's low forms with the learned potential OrbMol-v2, 3 runs (3 to 15 atoms): 19 to 36 s each on 8 vCPUs (AMD EPYC, Intel Xeon).", "r²SCAN+rVV10 relaxation of a molecule in our DFT code, with the learned potential OrbMol-v2 choosing the steps, 5 runs (3 to 15 atoms): 17 to 42 s each on 16 vCPUs (AMD EPYC, Intel Xeon).", "r²SCAN+rVV10 single point of a molecule in our DFT code, with a search for lower electronic states, 5 runs (3 to 15 atoms): 27 to 91 s each on 8 vCPUs (AMD EPYC, AMD EPYC 9755).", "rev-vdW-DF2 single point of a molecule in our DFT code, with a search for lower electronic states, 3 runs (3 to 15 atoms): 17 to 59 s each on 8 vCPUs (AMD EPYC, AMD EPYC 9755).", "RPBE single point of a molecule in our DFT code, with a search for lower electronic states, 3 runs (3 to 15 atoms): 12 to 25 s each on 8 vCPUs (AMD EPYC, AMD EPYC 9755).", "HSE06-D3(BJ) single point of a molecule in our DFT code, with a search for lower electronic states, 2 runs (3 to 6 atoms): 21 s each on 8 vCPUs (AMD EPYC).", "ωB97M-V single point of a molecule in our DFT code, with a search for lower electronic states, 2 runs (3 to 6 atoms): 62 to 74 s each on 8 vCPUs (AMD EPYC).", "HSE06-D3(BJ) single point in our DFT code, with a search for lower electronic states, 2 runs (141 atoms): 14 to 17 s each on one H200.", "HSE06-D3(BJ) single point of a molecule in our DFT code, with a search for lower electronic states (15 atoms): 85 s on 16 vCPUs (Intel Xeon).", "ωB97M-V single point of a molecule in our DFT code, with a search for lower electronic states (15 atoms): 65 s on 16 vCPUs (AMD EPYC).", "r²SCAN+rVV10 single point of the bulk crystal in our DFT code, with a search for lower electronic states (6 atoms): 4 s on 16 vCPUs (AMD EPYC).", "rev-vdW-DF2 single point of the bulk crystal in our DFT code, with a search for lower electronic states (6 atoms): 4 s on 16 vCPUs (AMD EPYC).", "RPBE single point of the bulk crystal in our DFT code, with a search for lower electronic states (6 atoms): 3 s on 16 vCPUs (AMD EPYC).", "HSE06-D3(BJ) single point of the bulk crystal in our DFT code, with a search for lower electronic states (6 atoms): 53 s on 16 vCPUs (AMD EPYC).", "ωB97M-V single point of the bulk crystal in our DFT code, with a search for lower electronic states (6 atoms): 18 s on one H200."]}